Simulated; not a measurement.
{"formula": "Na2S5", "space_group": "Pba2", "property": "band gap", "method": {"name": "HSE06, without phonons or spin–orbit coupling, but for the values that name the coupling", "program": "dft", "known_error": "In our tests on 150 semiconductors to which it gave 1 to 4 eV, HSE06 missed the measured gap by 0.3 eV on average, and was up to about 1 eV too narrow in ionic ones."}, "notes": ["HSE06's band edges were sought on its k-mesh, at points where the ground state's bands lie at or near their edges, and where its own levels pointed to a narrower gap. So a place that symmetry doesn't fix is usually taken from those bands, and is only rough.", "Coordinates of k are in the reciprocal axes of the conventional cell."], "structure": {"cell": {"a": 7.398, "b": 10.513, "c": 4.109}, "sites": [["Na", "4c", 0.0765, 0.2898, 0], ["S", "2a", 0, 0, 0.1207], ["S", "4c", 0.1917, 0.6812, 0.5002], ["S", "4c", 0.2345, 0.9965, 0.4001]], "relaxed_in": "r²SCAN", "starting_structure": "a calculated one from the Open Quantum Materials Database"}, "values": {"band_gap_eV": 2.53, "gap_type": "indirect", "valence_top_at": "near k = (0.27, 0, 0)", "conduction_bottom_at": "Γ", "least_direct_gap_eV": 2.64, "least_direct_gap_at": "near k = (0.08, 0, 0)", "band_gap_with_spin_orbit_eV": 2.52}, "ground_state": {"method": "r²SCAN", "program": "dft", "energy_above_hull_meV_per_atom": 0, "band_gap_eV": 1.74, "magnetic_order": "none"}, "notes_on_the_results": {"notes": ["At their nearest, the two edges' k-points lie 0.23 Å⁻¹ apart.", "The gap with spin–orbit coupling is HSE06's, less the 0.01 eV that the coupling takes from the gap in r²SCAN on this structure."]}, "run_times": {"this_property": ["HSE06 single point with band energies (14 atoms, 32 k-points, bands at 2 k-points): 59 s on 16 vCPUs (Intel Xeon).", "r²SCAN+SOC single point with band energies (14 atoms, 36 k-points, with a search for the band edges over many further k-points): 58 s on 16 vCPUs (Intel Xeon).", "Together these used 31 vCPU-minutes.", "Of these, the runs added for a study of the band edges with spin–orbit coupling (methods run: r²SCAN+SOC) used 15 vCPU-minutes.", "A calculation may also rest on runs that weren't added for it."]}}